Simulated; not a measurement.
{"material": "amorphous Zr₀.₇Y₀.₃O₁.₈₅ on GaN", "family": "amorphous insulators on GaN and silicon carbide", "design": {"channel": "GaN", "host": "Zr", "guest": "Y", "share": 0.3, "nitrogen": 0}, "what": "one periodic stack of amorphous Zr₀.₇Y₀.₃O₁.₈₅ and GaN(0001), with two interfaces", "formula": "Ga120Y12Zr28H18N120O83", "method": "Quenched from the melt with the learned potential PET-MAD, and partly relaxed in r²SCAN with the channel's inner planes held. The barriers use this stack's line-up, HSE06 edges for the channel, and dielectric-dependent PBE0 edges for the vibrating glass. The channel is two mirrored halves, whose backs are capped with hydrogen and face each other across a gap.", "check_against_measurements": {"summary": "Barriers for holes were compared with 18 photoemission values from three groups, mostly of simple oxides on GaN. A change of insulator within one group's values was 0.63 eV off, against 1.03 eV for predicting no change, but among the metal oxides alone it was hardly better than predicting no change. Barriers for electrons failed the same check (1.6 eV off, no better than no change), and oxynitrides, the interface's own dipole and the other properties are unchecked.", "properties": {"barrier for holes": {"bar": "missed, with an error in a change of 0.63 eV, where 0.5 was allowed and predicting no change gives 1.03", "least_change_taken_as_resolved": "0.65 eV"}}, "failed": {"barrier for electrons": "an error in a change of 1.63 eV, against a bar of 0.50 and 1.60 for predicting no change"}}, "known_limit": "Against 12 measured cases on GaN and SiC, ten of this method's conduction edges were within about 0.8 eV, as often high as low. MgO's was about 3 eV too low, and that of an oxide of Al and Ti 1.5 eV too high. So a change in the barrier for electrons between insulators was no better than predicting none.", "caveats": ["By our own rule, a cell is partly crystallised if its cations' strongest Bragg peak is over half a perfect crystal's. Glassy ones have 0.15 to 0.4 of it, and some lie between.", "The hybrid's gaps of these glasses can miss those of real films by about 2 eV either way. Silica's is 9.9 eV against a measured 8.9 (Afanas'ev and Stesmans, 2000), and MgO's barriers on GaN are 2.3 eV for holes and 0.1 for electrons, against a measured 1.2 and 2.8 (Supardan and colleagues, 2019)."], "against_photoemission": "This very pair wasn't compared. In the check's ZrO₂ on GaN, the insulator's conduction edge over the channel's valence edge is 0.32 eV below one group's measured value, and the barrier for holes is 0.75 eV above one group's measured value. This design may miss by another amount.", "quench_ps": 13.8, "partly_crystallised": false, "strongest_bragg_peak_of_the_cations": 0.261, "barriers_ev": {"electrons": 1.806, "holes": 0.817}, "r2scan_gap_at_one_k_point_ev": 2.207, "largest_force_left_ev_angstrom": 0.062, "structure_from_learned_potential": {"lattice_angstrom": [[9.567, 5.524, 0.0], [-9.567, 5.524, 0.0], [0.0, 0.0, 47.015]], "sites_fractional": [["Ga", 0.9987, 0.4974, 0.5966], ["Ga", 0.1692, 0.8363, 0.5967], ["Ga", 0.0034, 0.0066, 0.5967], ["Ga", 0.1691, 0.3342, 0.5966], ["Ga", 0.3362, 0.6668, 0.5977], ["Ga", 0.3376, 0.1676, 0.5958], ["Ga", 0.4968, 0.4958, 0.5983], ["Ga", 0.6669, 0.8319, 0.597], ["Ga", 0.5047, 0.0, 0.5949], ["Ga", 0.669, 0.3367, 0.5969], ["Ga", 0.8381, 0.6719, 0.5949], ["Ga", 0.8361, 0.1687, 0.5959], ["N", 0.1675, 0.6669, 0.5841], ["N", 0.3365, 0.0001, 0.583], ["N", 0.1722, 0.1706, 0.5826], ["N", 0.3345, 0.5009, 0.5834], ["N", 0.5009, 0.8309, 0.5827], ["N", 0.5026, 0.3356, 0.583], ["N", 0.6647, 0.6639, 0.5841], ["N", 0.8318, 0.999, 0.5831], ["N", 0.6698, 0.1707, 0.5829], ["N", 0.8366, 0.5029, 0.5826], ["N", 0.0052, 0.8391, 0.5826], ["N", 0.0029, 0.3339, 0.5829], ["Ga", 0.167, 0.6666, 0.5421], ["Ga", 0.3335, 1.0, 0.5414], ["Ga", 0.1674, 0.1673, 0.5414], ["Ga", 0.3336, 0.5002, 0.5419], ["Ga", 0.4999, 0.8324, 0.5414], ["Ga", 0.5006, 0.3341, 0.5417], ["Ga", 0.6656, 0.6659, 0.5419], ["Ga", 0.833, 0.9996, 0.5417], ["Ga", 0.6674, 0.1677, 0.5414], ["Ga", 0.8339, 0.5001, 0.5414], ["Ga", 0.0012, 0.8345, 0.5414], ["Ga", 0.0007, 0.3336, 0.5414], ["N", 0.0, 0.5, 0.5279], ["N", 0.1667, 0.8333, 0.5279], ["N", 0.0, 0.0, 0.5279], ["N", 0.1667, 0.3333, 0.5279], ["N", 0.3333, 0.6667, 0.5279], ["N", 0.3333, 0.1667, 0.5279], ["N", 0.5, 0.5, 0.5279], ["N", 0.6667, 0.8333, 0.5279], ["N", 0.5, 0.0, 0.5279], ["N", 0.6667, 0.3333, 0.5279], ["N", 0.8333, 0.6667, 0.5279], ["N", 0.8333, 0.1667, 0.5279], ["Ga", 0.0, 0.5, 0.4863], ["Ga", 0.1667, 0.8333, 0.4863], ["Ga", 0.0, 0.0, 0.4863], ["Ga", 0.1667, 0.3333, 0.4863], ["Ga", 0.3333, 0.6667, 0.4863], ["Ga", 0.3333, 0.1667, 0.4863], ["Ga", 0.5, 0.5, 0.4863], ["Ga", 0.6667, 0.8333, 0.4863], ["Ga", 0.5, 0.0, 0.4863], ["Ga", 0.6667, 0.3333, 0.4863], ["Ga", 0.8333, 0.6667, 0.4863], ["Ga", 0.8333, 0.1667, 0.4863], ["N", 0.1667, 0.6667, 0.4727], ["N", 0.3333, 1.0, 0.4727], ["N", 0.1667, 0.1667, 0.4727], ["N", 0.3333, 0.5, 0.4727], ["N", 0.5, 0.8333, 0.4727], ["N", 0.5, 0.3333, 0.4727], ["N", 0.6667, 0.6667, 0.4727], ["N", 0.8333, 1.0, 0.4727], ["N", 0.6667, 0.1667, 0.4727], ["N", 0.8333, 0.5, 0.4727], ["N", 0.0, 0.8333, 0.4727], ["N", 1.0, 0.3333, 0.4727], ["Ga", 0.1667, 0.6667, 0.4311], ["Ga", 0.3333, 1.0, 0.4311], ["Ga", 0.1667, 0.1667, 0.4311], ["Ga", 0.3333, 0.5, 0.4311], ["Ga", 0.5, 0.8333, 0.4311], ["Ga", 0.5, 0.3333, 0.4311], ["Ga", 0.6667, 0.6667, 0.4311], ["Ga", 0.8333, 1.0, 0.4311], ["Ga", 0.6667, 0.1667, 0.4311], ["Ga", 0.8333, 0.5, 0.4311], ["Ga", 0.0, 0.8333, 0.4311], ["Ga", 1.0, 0.3333, 0.4311], ["N", 0.0, 0.5, 0.4174], ["N", 0.1667, 0.8333, 0.4174], ["N", 0.0, 0.0, 0.4174], ["N", 0.1667, 0.3333, 0.4174], ["N", 0.3333, 0.6667, 0.4174], ["N", 0.3333, 0.1667, 0.4174], ["N", 0.5, 0.5, 0.4174], ["N", 0.6667, 0.8333, 0.4174], ["N", 0.5, 0.0, 0.4174], ["N", 0.6667, 0.3333, 0.4174], ["N", 0.8333, 0.6667, 0.4174], ["N", 0.8333, 0.1667, 0.4174], ["Ga", 0.0, 0.5, 0.3758], ["Ga", 0.1667, 0.8333, 0.3758], ["Ga", 0.0, 0.0, 0.3758], ["Ga", 0.1667, 0.3333, 0.3758], ["Ga", 0.3333, 0.6667, 0.3758], ["Ga", 0.3333, 0.1667, 0.3758], ["Ga", 0.5, 0.5, 0.3758], ["Ga", 0.6667, 0.8333, 0.3758], ["Ga", 0.5, 0.0, 0.3758], ["Ga", 0.6667, 0.3333, 0.3758], ["Ga", 0.8333, 0.6667, 0.3758], ["Ga", 0.8333, 0.1667, 0.3758], ["N", 0.1667, 0.6667, 0.3622], ["N", 0.3333, 1.0, 0.3622], ["N", 0.1667, 0.1667, 0.3622], ["N", 0.3333, 0.5, 0.3622], ["N", 0.5, 0.8333, 0.3622], ["N", 0.5, 0.3333, 0.3622], ["N", 0.6667, 0.6667, 0.3622], ["N", 0.8333, 1.0, 0.3622], ["N", 0.6667, 0.1667, 0.3622], ["N", 0.8333, 0.5, 0.3622], ["N", 0.0, 0.8333, 0.3622], ["N", 1.0, 0.3333, 0.3622], ["H", 0.3333, 1.0, 0.3405], ["H", 0.1667, 0.1667, 0.3405], ["H", 0.3333, 0.5, 0.3405], ["H", 0.5, 0.8333, 0.3405], ["H", 0.6667, 0.6667, 0.3405], ["H", 0.6667, 0.1667, 0.3405], ["H", 0.8333, 0.5, 0.3405], ["H", 0.0, 0.8333, 0.3405], ["H", 1.0, 0.3333, 0.3405], ["Ga", 0.9977, 0.4988, 0.0013], ["Ga", 0.1668, 0.8358, 0.9992], ["Ga", 0.9978, 0.9992, 0.0073], ["Ga", 0.1664, 0.3368, 0.0008], ["Ga", 0.3325, 0.6685, 0.9989], ["Ga", 0.3329, 0.1679, 0.9998], ["Ga", 0.4964, 0.4993, 0.9967], ["Ga", 0.6639, 0.8291, 0.0018], ["Ga", 0.4953, 0.0004, 0.0018], ["Ga", 0.6696, 0.3328, 0.9961], ["Ga", 0.8229, 0.6592, 0.0001], ["Ga", 0.8354, 0.1682, 0.0018], ["N", 0.1649, 0.6689, 0.0134], ["N", 0.3288, 0.0013, 0.0143], ["N", 0.1657, 0.1676, 0.0139], ["N", 0.3338, 0.5019, 0.013], ["N", 0.4982, 0.8346, 0.0137], ["N", 0.5018, 0.3348, 0.0112], ["N", 0.6591, 0.66, 0.0146], ["N", 0.8313, 0.9991, 0.0146], ["N", 0.6663, 0.1668, 0.0134], ["N", 0.8308, 0.4965, 0.0138], ["N", 0.9954, 0.8295, 0.0124], ["N", 0.0006, 0.3339, 0.0148], ["Ga", 0.167, 0.6669, 0.0549], ["Ga", 0.3326, 0.0002, 0.0555], ["Ga", 0.1686, 0.1686, 0.0561], ["Ga", 0.335, 0.5013, 0.0547], ["Ga", 0.4991, 0.8331, 0.0552], ["Ga", 0.5019, 0.335, 0.0538], ["Ga", 0.665, 0.6645, 0.0554], ["Ga", 0.8315, 0.9998, 0.0565], ["Ga", 0.6665, 0.1678, 0.055], ["Ga", 0.8324, 0.4985, 0.055], ["Ga", 0.9994, 0.8305, 0.0556], ["Ga", 0.0005, 0.3339, 0.0558], ["N", 0.0, 0.5, 0.0689], ["N", 0.1667, 0.8333, 0.0689], ["N", 0.0, 0.0, 0.0689], ["N", 0.1667, 0.3333, 0.0689], ["N", 0.3333, 0.6667, 0.0689], ["N", 0.3333, 0.1667, 0.0689], ["N", 0.5, 0.5, 0.0689], ["N", 0.6667, 0.8333, 0.0689], ["N", 0.5, 0.0, 0.0689], ["N", 0.6667, 0.3333, 0.0689], ["N", 0.8333, 0.6667, 0.0689], ["N", 0.8333, 0.1667, 0.0689], ["Ga", 0.0, 0.5, 0.1105], ["Ga", 0.1667, 0.8333, 0.1105], ["Ga", 0.0, 0.0, 0.1105], ["Ga", 0.1667, 0.3333, 0.1105], ["Ga", 0.3333, 0.6667, 0.1105], ["Ga", 0.3333, 0.1667, 0.1105], ["Ga", 0.5, 0.5, 0.1105], ["Ga", 0.6667, 0.8333, 0.1105], ["Ga", 0.5, 0.0, 0.1105], ["Ga", 0.6667, 0.3333, 0.1105], ["Ga", 0.8333, 0.6667, 0.1105], ["Ga", 0.8333, 0.1667, 0.1105], ["N", 0.1667, 0.6667, 0.1241], ["N", 0.3333, 1.0, 0.1241], ["N", 0.1667, 0.1667, 0.1241], ["N", 0.3333, 0.5, 0.1241], ["N", 0.5, 0.8333, 0.1241], ["N", 0.5, 0.3333, 0.1241], ["N", 0.6667, 0.6667, 0.1241], ["N", 0.8333, 1.0, 0.1241], ["N", 0.6667, 0.1667, 0.1241], ["N", 0.8333, 0.5, 0.1241], ["N", 0.0, 0.8333, 0.1241], ["N", 1.0, 0.3333, 0.1241], ["Ga", 0.1667, 0.6667, 0.1657], ["Ga", 0.3333, 1.0, 0.1657], ["Ga", 0.1667, 0.1667, 0.1657], ["Ga", 0.3333, 0.5, 0.1657], ["Ga", 0.5, 0.8333, 0.1657], ["Ga", 0.5, 0.3333, 0.1657], ["Ga", 0.6667, 0.6667, 0.1657], ["Ga", 0.8333, 1.0, 0.1657], ["Ga", 0.6667, 0.1667, 0.1657], ["Ga", 0.8333, 0.5, 0.1657], ["Ga", 0.0, 0.8333, 0.1657], ["Ga", 1.0, 0.3333, 0.1657], ["N", 0.0, 0.5, 0.1793], ["N", 0.1667, 0.8333, 0.1793], ["N", 0.0, 0.0, 0.1793], ["N", 0.1667, 0.3333, 0.1793], ["N", 0.3333, 0.6667, 0.1793], ["N", 0.3333, 0.1667, 0.1793], ["N", 0.5, 0.5, 0.1793], ["N", 0.6667, 0.8333, 0.1793], ["N", 0.5, 0.0, 0.1793], ["N", 0.6667, 0.3333, 0.1793], ["N", 0.8333, 0.6667, 0.1793], ["N", 0.8333, 0.1667, 0.1793], ["Ga", 0.0, 0.5, 0.221], ["Ga", 0.1667, 0.8333, 0.221], ["Ga", 0.0, 0.0, 0.221], ["Ga", 0.1667, 0.3333, 0.221], ["Ga", 0.3333, 0.6667, 0.221], ["Ga", 0.3333, 0.1667, 0.221], ["Ga", 0.5, 0.5, 0.221], ["Ga", 0.6667, 0.8333, 0.221], ["Ga", 0.5, 0.0, 0.221], ["Ga", 0.6667, 0.3333, 0.221], ["Ga", 0.8333, 0.6667, 0.221], ["Ga", 0.8333, 0.1667, 0.221], ["N", 0.1667, 0.6667, 0.2346], ["N", 0.3333, 1.0, 0.2346], ["N", 0.1667, 0.1667, 0.2346], ["N", 0.3333, 0.5, 0.2346], ["N", 0.5, 0.8333, 0.2346], ["N", 0.5, 0.3333, 0.2346], ["N", 0.6667, 0.6667, 0.2346], ["N", 0.8333, 1.0, 0.2346], ["N", 0.6667, 0.1667, 0.2346], ["N", 0.8333, 0.5, 0.2346], ["N", 0.0, 0.8333, 0.2346], ["N", 1.0, 0.3333, 0.2346], ["H", 0.3333, 1.0, 0.2563], ["H", 0.1667, 0.1667, 0.2563], ["H", 0.3333, 0.5, 0.2563], ["H", 0.5, 0.8333, 0.2563], ["H", 0.6667, 0.6667, 0.2563], ["H", 0.6667, 0.1667, 0.2563], ["H", 0.8333, 0.5, 0.2563], ["H", 0.0, 0.8333, 0.2563], ["H", 1.0, 0.3333, 0.2563], ["Y", 0.5569, 0.4102, 0.8], ["Y", 0.96, 0.2159, 0.7649], ["O", 0.2121, 0.9016, 0.849], ["O", 0.3411, 0.6028, 0.7506], ["O", 0.9078, 0.0243, 0.8565], ["O", 0.9969, 0.4867, 0.6367], ["O", 0.0516, 0.4042, 0.793], ["O", 0.4905, 0.1689, 0.8516], ["O", 0.1821, 0.851, 0.9596], ["O", 0.6266, 0.7394, 0.8535], ["Zr", 0.6836, 0.2447, 0.8733], ["Zr", 0.6716, 0.1111, 0.9388], ["O", 0.8624, 0.2639, 0.8532], ["O", 0.8172, 0.2561, 0.911], ["O", 0.2039, 0.9825, 0.7381], ["O", 0.3929, 0.5973, 0.695], ["O", 0.491, 0.4396, 0.8454], ["O", 0.0071, 0.4911, 0.9619], ["O", 0.9919, 0.667, 0.6815], ["Zr", 0.7922, 0.5281, 0.6597], ["O", 0.8509, 0.1489, 0.6876], ["Y", 0.0969, 0.7028, 0.8708], ["O", 0.6525, 0.3838, 0.896], ["O", 0.154, 0.2347, 0.7472], ["O", 0.1965, 0.1697, 0.8489], ["O", 0.6171, 0.8516, 0.6916], ["Zr", 0.017, 0.3074, 0.6647], ["O", 0.5762, 0.9141, 0.8043], ["O", 0.1295, 0.5039, 0.9121], ["Zr", 0.0066, 0.3306, 0.9347], ["Zr", 0.1607, 0.6613, 0.9383], ["O", 0.0149, 0.0271, 0.6346], ["O", 0.3295, 0.6602, 0.6372], ["O", 0.5864, 0.0919, 0.6845], ["O", 0.7825, 0.6169, 0.9631], ["O", 0.2797, 0.8322, 0.9093], ["Y", 0.0487, 0.2419, 0.8665], ["O", 0.4531, 0.6766, 0.9015], ["O", 0.0944, 0.4943, 0.6876], ["Zr", 0.5827, 0.6805, 0.9336], ["O", 0.7317, 0.611, 0.8028], ["O", 0.8495, 0.6132, 0.7422], ["O", 0.6512, 0.8258, 0.6372], ["O", 0.162, 0.3302, 0.9617], ["Zr", 0.3599, 0.7415, 0.7188], ["O", 0.0367, 0.5594, 0.834], ["O", 0.63, 0.9258, 0.9213], ["Zr", 0.1059, 0.0692, 0.721], ["O", 0.4644, 0.8818, 0.7486], ["O", 0.7464, 0.4112, 0.8454], ["O", 0.7504, 0.0809, 0.7415], ["Zr", 0.7279, 0.9325, 0.836], ["O", 0.0511, 0.8349, 0.7898], ["O", 0.142, 0.2601, 0.6904], ["O", 0.6894, 0.3199, 0.957], ["O", 0.9265, 0.3652, 0.7358], ["Zr", 0.2965, 0.2738, 0.6624], ["Y", 0.6258, 0.4431, 0.7239], ["Y", 0.3788, 0.0192, 0.6639], ["O", 0.6863, 0.3182, 0.793], ["O", 0.8501, 0.1704, 0.9625], ["Y", 0.3201, 0.4198, 0.7285], ["O", 0.9346, 0.7489, 0.8593], ["O", 0.3036, 0.8127, 0.6849], ["O", 0.5175, 0.0814, 0.9084], ["Zr", 0.1669, 0.6574, 0.6574], ["O", 0.3147, 0.1655, 0.9604], ["O", 0.2131, 0.4481, 0.8495], ["Zr", 0.7635, 0.9174, 0.7244], ["O", 0.603, 0.2365, 0.7372], ["O", 0.4867, 0.0269, 0.9628], ["O", 0.8438, 0.8916, 0.8075], ["O", 0.4116, 0.599, 0.8113], ["O", 0.2114, 0.0639, 0.6819], ["O", 0.4254, 0.351, 0.696], ["Zr", 0.484, 0.7386, 0.7796], ["Y", 0.0418, 0.9389, 0.8354], ["O", 0.3221, 0.6765, 0.9603], ["Zr", 0.2903, 0.3055, 0.9318], ["Y", 0.7233, 0.5888, 0.8624], ["Zr", 0.2265, 0.8723, 0.7689], ["O", 0.4651, 0.4834, 0.6382], ["O", 0.1688, 0.7059, 0.7373], ["Zr", 0.8462, 0.764, 0.7767], ["O", 0.7856, 0.4156, 0.6962], ["O", 0.1681, 0.33, 0.6367], ["Y", 0.0105, 0.8777, 0.6614], ["O", 0.8569, 0.6939, 0.6339], ["O", 0.9699, 0.6208, 0.9136], ["Zr", 0.7397, 0.2235, 0.7126], ["O", 0.6823, 0.3712, 0.6351], ["O", 0.0941, 0.2357, 0.9119], ["O", 0.4652, 0.4886, 0.9559], ["O", 0.8431, 0.1734, 0.6354], ["Zr", 0.4759, 0.8703, 0.8926], ["O", 0.8094, 0.1679, 0.7993], ["O", 0.7004, 0.6327, 0.9099], ["Zr", 0.9797, 0.5621, 0.7206], ["Zr", 0.6825, 0.013, 0.6587], ["Zr", 0.4147, 0.5756, 0.8614], ["Zr", 0.1993, 0.5596, 0.8152], ["Zr", 0.7781, 0.5071, 0.93], ["O", 0.3496, 0.7369, 0.8568], ["Zr", 0.8619, 0.3644, 0.8167], ["O", 0.6653, 0.7673, 0.755], ["O", 0.2903, 0.7515, 0.7956], ["O", 0.6744, 0.5962, 0.6823], ["Zr", 0.5385, 0.6518, 0.6647], ["O", 0.3024, 0.1466, 0.9076], ["O", 0.3584, 0.1726, 0.6351], ["Y", 0.4044, 0.9419, 0.8308], ["O", 0.6758, 0.8093, 0.9644], ["O", 0.1796, 0.8386, 0.6371], ["O", 0.49, 0.4355, 0.7572], ["O", 0.6018, 0.0017, 0.8608], ["Y", 0.6066, 0.106, 0.7746], ["O", 0.9215, 0.9313, 0.6986], ["O", 0.3737, 0.4074, 0.8945], ["O", 0.5232, 0.9981, 0.6338], ["Zr", 0.3769, 0.249, 0.8683], ["O", 0.3867, 0.0319, 0.7897], ["O", 0.9343, 0.9816, 0.7513], ["Zr", 0.3369, 0.0189, 0.9346]]}, "structure_after_r2scan": {"lattice_angstrom": [[9.567, 5.524, 0.0], [-9.567, 5.524, 0.0], [0.0, 0.0, 47.015]], "sites_fractional": [["Ga", 0.9986, 0.5031, 0.5958], ["Ga", 0.171, 0.8362, 0.5972], ["Ga", 0.0021, 0.0059, 0.5979], ["Ga", 0.1711, 0.3344, 0.5972], ["Ga", 0.3345, 0.6658, 0.5964], ["Ga", 0.3384, 0.1676, 0.5961], ["Ga", 0.4982, 0.4971, 0.5987], ["Ga", 0.6663, 0.8314, 0.5977], ["Ga", 0.5062, 0.0003, 0.5954], ["Ga", 0.6686, 0.3371, 0.5971], ["Ga", 0.838, 0.6725, 0.5959], ["Ga", 0.8369, 0.1703, 0.5971], ["N", 0.168, 0.6688, 0.583], ["N", 0.3382, 0.0007, 0.5832], ["N", 0.1713, 0.1692, 0.5832], ["N", 0.3355, 0.4996, 0.5833], ["N", 0.5017, 0.8314, 0.5828], ["N", 0.5024, 0.3361, 0.5832], ["N", 0.6654, 0.6651, 0.5843], ["N", 0.8316, 0.0002, 0.5838], ["N", 0.6713, 0.1715, 0.5833], ["N", 0.8341, 0.5037, 0.5823], ["N", 0.0058, 0.8396, 0.5833], ["N", 0.0042, 0.3365, 0.584], ["Ga", 0.1669, 0.6673, 0.5417], ["Ga", 0.3337, 0.9999, 0.5416], ["Ga", 0.1672, 0.1669, 0.5418], ["Ga", 0.3338, 0.4997, 0.5419], ["Ga", 0.5004, 0.8328, 0.5415], ["Ga", 0.5006, 0.3344, 0.5418], ["Ga", 0.6658, 0.6661, 0.5422], ["Ga", 0.8329, 0.9997, 0.5421], ["Ga", 0.6677, 0.1679, 0.5417], ["Ga", 0.8332, 0.5004, 0.5413], ["Ga", 0.0012, 0.8346, 0.5419], ["Ga", 0.0008, 0.3338, 0.5419], ["N", 0.0, 0.5, 0.5279], ["N", 0.1667, 0.8333, 0.5279], ["N", 0.0, 0.0, 0.5279], ["N", 0.1667, 0.3333, 0.5279], ["N", 0.3333, 0.6667, 0.5279], ["N", 0.3333, 0.1667, 0.5279], ["N", 0.5, 0.5, 0.5279], ["N", 0.6667, 0.8333, 0.5279], ["N", 0.5, 0.0, 0.5279], ["N", 0.6667, 0.3333, 0.5279], ["N", 0.8333, 0.6667, 0.5279], ["N", 0.8333, 0.1667, 0.5279], ["Ga", 0.0, 0.5, 0.4863], ["Ga", 0.1667, 0.8333, 0.4863], ["Ga", 0.0, 0.0, 0.4863], ["Ga", 0.1667, 0.3333, 0.4863], ["Ga", 0.3333, 0.6667, 0.4863], ["Ga", 0.3333, 0.1667, 0.4863], ["Ga", 0.5, 0.5, 0.4863], ["Ga", 0.6667, 0.8333, 0.4863], ["Ga", 0.5, 0.0, 0.4863], ["Ga", 0.6667, 0.3333, 0.4863], ["Ga", 0.8333, 0.6667, 0.4863], ["Ga", 0.8333, 0.1667, 0.4863], ["N", 0.1667, 0.6667, 0.4727], ["N", 0.3333, 1.0, 0.4727], ["N", 0.1667, 0.1667, 0.4727], ["N", 0.3333, 0.5, 0.4727], ["N", 0.5, 0.8333, 0.4727], ["N", 0.5, 0.3333, 0.4727], ["N", 0.6667, 0.6667, 0.4727], ["N", 0.8333, 1.0, 0.4727], ["N", 0.6667, 0.1667, 0.4727], ["N", 0.8333, 0.5, 0.4727], ["N", 0.0, 0.8333, 0.4727], ["N", 1.0, 0.3333, 0.4727], ["Ga", 0.1667, 0.6667, 0.4311], ["Ga", 0.3333, 1.0, 0.4311], ["Ga", 0.1667, 0.1667, 0.4311], ["Ga", 0.3333, 0.5, 0.4311], ["Ga", 0.5, 0.8333, 0.4311], ["Ga", 0.5, 0.3333, 0.4311], ["Ga", 0.6667, 0.6667, 0.4311], ["Ga", 0.8333, 1.0, 0.4311], ["Ga", 0.6667, 0.1667, 0.4311], ["Ga", 0.8333, 0.5, 0.4311], ["Ga", 0.0, 0.8333, 0.4311], ["Ga", 1.0, 0.3333, 0.4311], ["N", 0.0, 0.5, 0.4174], ["N", 0.1667, 0.8333, 0.4174], ["N", 0.0, 0.0, 0.4174], ["N", 0.1667, 0.3333, 0.4174], ["N", 0.3333, 0.6667, 0.4174], ["N", 0.3333, 0.1667, 0.4174], ["N", 0.5, 0.5, 0.4174], ["N", 0.6667, 0.8333, 0.4174], ["N", 0.5, 0.0, 0.4174], ["N", 0.6667, 0.3333, 0.4174], ["N", 0.8333, 0.6667, 0.4174], ["N", 0.8333, 0.1667, 0.4174], ["Ga", 0.0, 0.5, 0.3758], ["Ga", 0.1667, 0.8333, 0.3758], ["Ga", 0.0, 0.0, 0.3758], ["Ga", 0.1667, 0.3333, 0.3758], ["Ga", 0.3333, 0.6667, 0.3758], ["Ga", 0.3333, 0.1667, 0.3758], ["Ga", 0.5, 0.5, 0.3758], ["Ga", 0.6667, 0.8333, 0.3758], ["Ga", 0.5, 0.0, 0.3758], ["Ga", 0.6667, 0.3333, 0.3758], ["Ga", 0.8333, 0.6667, 0.3758], ["Ga", 0.8333, 0.1667, 0.3758], ["N", 0.1667, 0.6667, 0.3622], ["N", 0.3333, 1.0, 0.3622], ["N", 0.1667, 0.1667, 0.3622], ["N", 0.3333, 0.5, 0.3622], ["N", 0.5, 0.8333, 0.3622], ["N", 0.5, 0.3333, 0.3622], ["N", 0.6667, 0.6667, 0.3622], ["N", 0.8333, 1.0, 0.3622], ["N", 0.6667, 0.1667, 0.3622], ["N", 0.8333, 0.5, 0.3622], ["N", 0.0, 0.8333, 0.3622], ["N", 1.0, 0.3333, 0.3622], ["H", 0.3333, 1.0, 0.3405], ["H", 0.1667, 0.1667, 0.3405], ["H", 0.3333, 0.5, 0.3405], ["H", 0.5, 0.8333, 0.3405], ["H", 0.6667, 0.6667, 0.3405], ["H", 0.6667, 0.1667, 0.3405], ["H", 0.8333, 0.5, 0.3405], ["H", 0.0, 0.8333, 0.3405], ["H", 1.0, 0.3333, 0.3405], ["Ga", 0.9986, 0.4989, 0.0006], ["Ga", 0.1668, 0.8342, 0.9985], ["Ga", 0.9977, 0.9981, 0.0064], ["Ga", 0.1664, 0.3357, 0.0011], ["Ga", 0.3323, 0.6671, 0.9993], ["Ga", 0.3319, 0.1653, 0.9998], ["Ga", 0.4944, 0.4957, 0.9975], ["Ga", 0.6624, 0.8274, 0.9999], ["Ga", 0.4954, 0.9992, 0.0014], ["Ga", 0.668, 0.3324, 0.9969], ["Ga", 0.8202, 0.6561, 0.9973], ["Ga", 0.8359, 0.1682, 0.0017], ["N", 0.1646, 0.6682, 0.0136], ["N", 0.3287, 0.9992, 0.0142], ["N", 0.1652, 0.1661, 0.0141], ["N", 0.3338, 0.5008, 0.0135], ["N", 0.4991, 0.834, 0.0135], ["N", 0.5004, 0.3323, 0.012], ["N", 0.6601, 0.6598, 0.0137], ["N", 0.8302, 0.997, 0.0139], ["N", 0.6663, 0.1661, 0.0135], ["N", 0.8313, 0.4979, 0.0131], ["N", 0.9936, 0.8271, 0.0115], ["N", 0.0007, 0.3342, 0.0148], ["Ga", 0.1667, 0.6668, 0.0548], ["Ga", 0.3325, 0.9998, 0.0553], ["Ga", 0.1682, 0.1682, 0.056], ["Ga", 0.3347, 0.5011, 0.0549], ["Ga", 0.4996, 0.8332, 0.0549], ["Ga", 0.5013, 0.3343, 0.0541], ["Ga", 0.6654, 0.6648, 0.0547], ["Ga", 0.8311, 0.9994, 0.0559], ["Ga", 0.6663, 0.1675, 0.0549], ["Ga", 0.8326, 0.4993, 0.0544], ["Ga", 0.9989, 0.8297, 0.0549], ["Ga", 0.0005, 0.3342, 0.0557], ["N", 0.0, 0.5, 0.0689], ["N", 0.1667, 0.8333, 0.0689], ["N", 0.0, 0.0, 0.0689], ["N", 0.1667, 0.3333, 0.0689], ["N", 0.3333, 0.6667, 0.0689], ["N", 0.3333, 0.1667, 0.0689], ["N", 0.5, 0.5, 0.0689], ["N", 0.6667, 0.8333, 0.0689], ["N", 0.5, 0.0, 0.0689], ["N", 0.6667, 0.3333, 0.0689], ["N", 0.8333, 0.6667, 0.0689], ["N", 0.8333, 0.1667, 0.0689], ["Ga", 0.0, 0.5, 0.1105], ["Ga", 0.1667, 0.8333, 0.1105], ["Ga", 0.0, 0.0, 0.1105], ["Ga", 0.1667, 0.3333, 0.1105], ["Ga", 0.3333, 0.6667, 0.1105], ["Ga", 0.3333, 0.1667, 0.1105], ["Ga", 0.5, 0.5, 0.1105], ["Ga", 0.6667, 0.8333, 0.1105], ["Ga", 0.5, 0.0, 0.1105], ["Ga", 0.6667, 0.3333, 0.1105], ["Ga", 0.8333, 0.6667, 0.1105], ["Ga", 0.8333, 0.1667, 0.1105], ["N", 0.1667, 0.6667, 0.1241], ["N", 0.3333, 1.0, 0.1241], ["N", 0.1667, 0.1667, 0.1241], ["N", 0.3333, 0.5, 0.1241], ["N", 0.5, 0.8333, 0.1241], ["N", 0.5, 0.3333, 0.1241], ["N", 0.6667, 0.6667, 0.1241], ["N", 0.8333, 1.0, 0.1241], ["N", 0.6667, 0.1667, 0.1241], ["N", 0.8333, 0.5, 0.1241], ["N", 0.0, 0.8333, 0.1241], ["N", 1.0, 0.3333, 0.1241], ["Ga", 0.1667, 0.6667, 0.1657], ["Ga", 0.3333, 1.0, 0.1657], ["Ga", 0.1667, 0.1667, 0.1657], ["Ga", 0.3333, 0.5, 0.1657], ["Ga", 0.5, 0.8333, 0.1657], ["Ga", 0.5, 0.3333, 0.1657], ["Ga", 0.6667, 0.6667, 0.1657], ["Ga", 0.8333, 1.0, 0.1657], ["Ga", 0.6667, 0.1667, 0.1657], ["Ga", 0.8333, 0.5, 0.1657], ["Ga", 0.0, 0.8333, 0.1657], ["Ga", 1.0, 0.3333, 0.1657], ["N", 0.0, 0.5, 0.1793], ["N", 0.1667, 0.8333, 0.1793], ["N", 0.0, 0.0, 0.1793], ["N", 0.1667, 0.3333, 0.1793], ["N", 0.3333, 0.6667, 0.1793], ["N", 0.3333, 0.1667, 0.1793], ["N", 0.5, 0.5, 0.1793], ["N", 0.6667, 0.8333, 0.1793], ["N", 0.5, 0.0, 0.1793], ["N", 0.6667, 0.3333, 0.1793], ["N", 0.8333, 0.6667, 0.1793], ["N", 0.8333, 0.1667, 0.1793], ["Ga", 0.0, 0.5, 0.221], ["Ga", 0.1667, 0.8333, 0.221], ["Ga", 0.0, 0.0, 0.221], ["Ga", 0.1667, 0.3333, 0.221], ["Ga", 0.3333, 0.6667, 0.221], ["Ga", 0.3333, 0.1667, 0.221], ["Ga", 0.5, 0.5, 0.221], ["Ga", 0.6667, 0.8333, 0.221], ["Ga", 0.5, 0.0, 0.221], ["Ga", 0.6667, 0.3333, 0.221], ["Ga", 0.8333, 0.6667, 0.221], ["Ga", 0.8333, 0.1667, 0.221], ["N", 0.1667, 0.6667, 0.2346], ["N", 0.3333, 1.0, 0.2346], ["N", 0.1667, 0.1667, 0.2346], ["N", 0.3333, 0.5, 0.2346], ["N", 0.5, 0.8333, 0.2346], ["N", 0.5, 0.3333, 0.2346], ["N", 0.6667, 0.6667, 0.2346], ["N", 0.8333, 1.0, 0.2346], ["N", 0.6667, 0.1667, 0.2346], ["N", 0.8333, 0.5, 0.2346], ["N", 0.0, 0.8333, 0.2346], ["N", 1.0, 0.3333, 0.2346], ["H", 0.3333, 1.0, 0.2563], ["H", 0.1667, 0.1667, 0.2563], ["H", 0.3333, 0.5, 0.2563], ["H", 0.5, 0.8333, 0.2563], ["H", 0.6667, 0.6667, 0.2563], ["H", 0.6667, 0.1667, 0.2563], ["H", 0.8333, 0.5, 0.2563], ["H", 0.0, 0.8333, 0.2563], ["H", 1.0, 0.3333, 0.2563], ["Y", 0.5809, 0.4136, 0.8018], ["Y", 0.9796, 0.2196, 0.766], ["O", 0.2378, 0.9132, 0.8492], ["O", 0.3672, 0.6124, 0.751], ["O", 0.9463, 0.0487, 0.8541], ["O", 0.9875, 0.519, 0.635], ["O", 0.0735, 0.4056, 0.7944], ["O", 0.5161, 0.1872, 0.8495], ["O", 0.1826, 0.8481, 0.9591], ["O", 0.6544, 0.7657, 0.8522], ["Zr", 0.7009, 0.2511, 0.8731], ["Zr", 0.6768, 0.1297, 0.9394], ["O", 0.8889, 0.2732, 0.8556], ["O", 0.8249, 0.2901, 0.9133], ["O", 0.2313, 0.9913, 0.7379], ["O", 0.4061, 0.5935, 0.6953], ["O", 0.5195, 0.4599, 0.8469], ["O", 0.0069, 0.4939, 0.9613], ["O", 0.0083, 0.671, 0.6832], ["Zr", 0.8154, 0.5232, 0.6583], ["O", 0.8558, 0.1279, 0.6899], ["Y", 0.1184, 0.7147, 0.8702], ["O", 0.6363, 0.3633, 0.8971], ["O", 0.1736, 0.2397, 0.7481], ["O", 0.2359, 0.1907, 0.8502], ["O", 0.6247, 0.8477, 0.6936], ["Zr", 0.0262, 0.2842, 0.6666], ["O", 0.5967, 0.9249, 0.8043], ["O", 0.1423, 0.5023, 0.9126], ["Zr", 0.0135, 0.333, 0.9351], ["Zr", 0.1676, 0.6625, 0.9373], ["O", 0.005, 0.021, 0.636], ["O", 0.3162, 0.6507, 0.6349], ["O", 0.5972, 0.0912, 0.6856], ["O", 0.7704, 0.6127, 0.9598], ["O", 0.2929, 0.8315, 0.9094], ["Y", 0.0873, 0.261, 0.8671], ["O", 0.4941, 0.6968, 0.903], ["O", 0.0891, 0.4741, 0.6839], ["Zr", 0.5998, 0.6558, 0.9342], ["O", 0.7548, 0.6198, 0.8045], ["O", 0.8683, 0.616, 0.7433], ["O", 0.6525, 0.8219, 0.6381], ["O", 0.1643, 0.3296, 0.9624], ["Zr", 0.3864, 0.7489, 0.7184], ["O", 0.062, 0.5704, 0.8337], ["O", 0.6712, 0.9716, 0.9189], ["Zr", 0.1264, 0.0724, 0.7217], ["O", 0.481, 0.8895, 0.749], ["O", 0.7772, 0.4277, 0.848], ["O", 0.7685, 0.0875, 0.7433], ["Zr", 0.7638, 0.9671, 0.8345], ["O", 0.0753, 0.845, 0.7889], ["O", 0.1568, 0.254, 0.6917], ["O", 0.6869, 0.323, 0.9582], ["O", 0.9451, 0.3676, 0.7361], ["Zr", 0.3166, 0.2802, 0.6631], ["Y", 0.6472, 0.4495, 0.7243], ["Y", 0.3864, 0.0169, 0.6647], ["O", 0.7168, 0.3268, 0.795], ["O", 0.8535, 0.1761, 0.9627], ["Y", 0.3438, 0.4248, 0.731], ["O", 0.9669, 0.7734, 0.8585], ["O", 0.3185, 0.8098, 0.6844], ["O", 0.5188, 0.0823, 0.9082], ["Zr", 0.1712, 0.6541, 0.658], ["O", 0.3126, 0.1591, 0.9609], ["O", 0.243, 0.4679, 0.8502], ["Zr", 0.7856, 0.9279, 0.7244], ["O", 0.625, 0.2429, 0.7385], ["O", 0.4889, 0.0252, 0.9625], ["O", 0.8678, 0.9026, 0.8075], ["O", 0.4354, 0.6104, 0.8114], ["O", 0.2232, 0.0645, 0.6817], ["O", 0.443, 0.3541, 0.6971], ["Zr", 0.509, 0.7499, 0.78], ["Y", 0.0779, 0.9621, 0.8346], ["O", 0.3182, 0.672, 0.9613], ["Zr", 0.2924, 0.3021, 0.9323], ["Y", 0.7554, 0.6215, 0.858], ["Zr", 0.2518, 0.878, 0.7684], ["O", 0.4746, 0.4853, 0.639], ["O", 0.1886, 0.7066, 0.7366], ["Zr", 0.8686, 0.7738, 0.7776], ["O", 0.7997, 0.4158, 0.6965], ["O", 0.177, 0.3243, 0.6373], ["Y", 0.0187, 0.8763, 0.662], ["O", 0.853, 0.6926, 0.635], ["O", 0.9798, 0.6203, 0.9121], ["Zr", 0.7554, 0.2255, 0.7134], ["O", 0.6845, 0.3679, 0.6354], ["O", 0.0972, 0.2326, 0.9129], ["O", 0.4652, 0.4773, 0.9571], ["O", 0.8469, 0.1744, 0.637], ["Zr", 0.5053, 0.8865, 0.8937], ["O", 0.8322, 0.1657, 0.8029], ["O", 0.7166, 0.6231, 0.9063], ["Zr", 0.9949, 0.5653, 0.7217], ["Zr", 0.6864, 0.0084, 0.6596], ["Zr", 0.4455, 0.5978, 0.862], ["Zr", 0.2241, 0.5673, 0.8149], ["Zr", 0.786, 0.4957, 0.9272], ["O", 0.3799, 0.7531, 0.8581], ["Zr", 0.8895, 0.3726, 0.8192], ["O", 0.6885, 0.7763, 0.7555], ["O", 0.3116, 0.7596, 0.796], ["O", 0.6949, 0.5975, 0.684], ["Zr", 0.5624, 0.6497, 0.6671], ["O", 0.3117, 0.1511, 0.9079], ["O", 0.3646, 0.1724, 0.6352], ["Y", 0.428, 0.9533, 0.8313], ["O", 0.6625, 0.8035, 0.9622], ["O", 0.186, 0.8399, 0.6373], ["O", 0.5134, 0.439, 0.759], ["O", 0.6255, 0.0206, 0.8609], ["Y", 0.6283, 0.1135, 0.7758], ["O", 0.9397, 0.9291, 0.7001], ["O", 0.3861, 0.4174, 0.8969], ["O", 0.5305, 0.9982, 0.6341], ["Zr", 0.4159, 0.2713, 0.871], ["O", 0.4079, 0.0395, 0.7897], ["O", 0.9547, 0.9906, 0.7517], ["Zr", 0.339, 0.0169, 0.9338]]}, "definitions": "The barrier for holes is the channel's valence edge less the insulator's, and that for electrons is the insulator's conduction edge less the channel's. By our own rule, the glass's valence edge passes over one filled level for every 20 anions, which in oxides usually puts it 0.2 to 0.7 eV under the highest, and with nitrogen can put it further. Its conduction edge passes over up to as many empty levels that are spread over fewer than ten atoms.", "run_times": ["r²SCAN and HSE06 on the channel's crystal (4 atoms): 11 s on 16 vCPUs (Intel Xeon).", "melt, quench and vibrations of the glass with PET-MAD, 6 runs (97 atoms): 1,928 to 1,986 s each on 4 vCPUs (AMD EPYC).", "r²SCAN relaxation of the glass in the DFT code, 6 runs (97 atoms): 87 to 364 s each on 16 vCPUs (AMD EPYC, Intel Xeon).", "levels of the glass in the DFT code, once with HSE06 and twice with dielectric-dependent PBE0, 6 runs (97 atoms): 186 to 723 s each on 16 vCPUs (AMD EPYC, Intel Xeon).", "melt and quench of the insulator on the channel with PET-MAD, 10 runs (291 atoms): 1,089 to 2,167 s each on 16 vCPUs (AMD EPYC).", "r²SCAN relaxation of the stack in the DFT code, 10 runs (381 atoms): 472 to 1,121 s each on 16 vCPUs (Intel Xeon)."]}